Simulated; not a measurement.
{"formula": "Mg2Au3Zn2", "space_group": "Cmmm", "property": "electric field gradients and quadrupole couplings", "method": {"name": "r²SCAN", "program": "dft", "known_error": "These runs use's own PAW data, which differ from the ground state's."}, "notes": ["The gradients are for atoms at rest. Vzz is the tensor's principal value of largest size. A coupling is the size of eQVzz/h, for the isotope's tabulated quadrupole moment Q (Stone, IAEA, INDC(NDS)-0833, 2021). A site's number counts its element's sites in the structure's order.", "Spin–orbit coupling is left out, which can move the gradients at and beside Au. In our tests it moved some heavy elements' by next to nothing, and Bi's in Bi₂Se₃ by over half."], "caution": "Some of these results are doubtful; see the notes after them.", "structure": {"cell": {"a": 3.043, "b": 23.452, "c": 3.366}, "sites": [["Mg", "4i", 0, 0.0719, 0], ["Au", "2c", 0.5, 0, 0.5], ["Au", "4j", 0, 0.3561, 0.5], ["Zn", "4i", 0, 0.2063, 0]], "relaxed_in": "r²SCAN", "starting_structure": "a calculated one from the Alexandria database"}, "values": {"sites": {"Mg": {"Vzz_1e21_V_per_m2": 0.18, "asymmetry": 0.61, "isotope": "25Mg", "quadrupole_coupling_size_MHz": 0.859, "highest_NQR_line_MHz": 0.242}, "Au1": {"Vzz_1e21_V_per_m2": -7.89, "asymmetry": 0.18, "Vzz_axis": "along a (towards a neighbouring Au)", "isotope": "197Au", "quadrupole_coupling_size_MHz": 104, "highest_NQR_line_MHz": 52.5}, "Au2": {"Vzz_1e21_V_per_m2": -12.6, "asymmetry": 0.1, "Vzz_axis": "along a", "isotope": "197Au", "quadrupole_coupling_size_MHz": 167, "highest_NQR_line_MHz": 83.4}, "Zn": {"Vzz_1e21_V_per_m2": 2.8, "asymmetry": 0.36, "isotope": "67Zn", "quadrupole_coupling_size_MHz": 8.26, "highest_NQR_line_MHz": 2.42}}}, "ground_state": {"method": "r²SCAN", "program": "dft", "energy_above_hull_meV_per_atom": 55, "magnetic_order": "none"}, "notes_on_the_results": {"notes": ["By Löwdin's projections in the DFT code, Au1's d orbitals hold 9.83 electrons, and dxy + dx²−y² − (dxz + dyz)/2 − dz² is +0.01, with z along the axis of Vzz; Au2's d orbitals hold 9.81 electrons, and dxy + dx²−y² − (dxz + dyz)/2 − dz² is +0.02, with z along the axis of Vzz. These counts move charge from anions to cations, so they compare only between sites with like neighbours, and to about 0.03 electron. A positive imbalance makes Vzz more positive, but uneven p orbitals, which aren't counted, often outweigh it.", "The gradient at Au1 and Au2 is less sure than the known error says. Those of linear gold(I) were 11 to 38% too small, and those of square-planar gold(III) up to 1.9 mm/s off, most of all where the measured one is near zero.", "At Mg and Zn, a coarser mesh of k-points may change the gradient by up to a quarter, or by 0.04 × 10²¹ V/m² where it is small."]}, "run_times": {"this_property": ["r²SCAN single point with electric field gradients (7 atoms, 3,600 k-points): 2.4 min on 4 vCPUs (Intel Xeon).", "r²SCAN single point with electric field gradients on a coarser k-mesh as a check (7 atoms, 2,375 k-points): 1.7 min on 4 vCPUs (Intel Xeon).", "r²SCAN single point (7 atoms, 960 k-points): 37 s on 4 vCPUs (AMD EPYC).", "Together these used 19 vCPU-minutes."]}}